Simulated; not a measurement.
{"formula": "VFe6Sn", "space_group": "P4/mmm", "property": "magnetic ground state among collinear orders", "method": {"name": "r²SCAN", "program": "dft", "known_error": "On metals of V to Ni other than oxides and halides in our tests, it told rightly whether a magnet has a net moment or is an antiferromagnet in 82 of 96, made strong magnets' net moments 14% too large on average, and gave moments to 13 of 22 that have no magnetic order. Its competing phases and elements may have used any of our builds. Put on one zero, their energies agreed within 0.13 meV per atom in nine of ten, but about one magnetic run in fifty ended in another state."}, "notes": ["The moments are spins alone, and a site's is that within a sphere whose radius is about 0.4 of its atom's shortest bond.", "A label such as Fe1 counts that element's sites, in the structure's order.", "The values with spin–orbit coupling rest on a further run, with no atom moved and the spins started along c. All the others leave it out.", "Moments that are too large can reverse the polarisation's sign, as they do in iron.", "r²SCAN puts the magnetic metals Cr, Fe and Co too low in energy beside many of their compounds, so one that has been made can seem unstable, most of all where that element is among its competing phases. r²SCAN puts grey tin, the reference for Sn, about 0.1 eV per atom too far below white tin, the metal (against the real difference in Mehl et al., arXiv:2010.07168). So a metal's formation energy can be about 0.1 eV too high for each Sn atom, as our fit to measured intermetallics also finds, with a wide scatter. That changes its energy above the hull only where elemental Sn is a competing phase.", "In our tests r²SCAN made most magnetic metals' net moments too large, a few by over half. A weak moment can be several times too large, and even a large one may not be real."], "caution": "Some of these results are doubtful; see the notes after them.", "structure": {"cell": {"a": 4.189, "c": 5.904}, "sites": [["V", "1a", 0, 0, 0], ["Fe", "1b", 0, 0, 0.5], ["Fe", "1c", 0.5, 0.5, 0], ["Fe", "4i", 0, 0.5, 0.2329], ["Sn", "1d", 0.5, 0.5, 0.5]], "relaxed_in": "r²SCAN", "starting_structure": "a calculated one from the Open Quantum Materials Database"}, "values": {"magnetic_order": "ferrimagnetic", "kind_of_order_is_decided_in_this_method": true, "net_moment_μB_per_formula_unit": 13.09, "magnetisation_T": 1.47, "site_moments_μB": {"V": -1.7, "Fe1": 2.86, "Fe2": 2.58, "Fe3": 2.61, "Sn": -0.07}, "spin_polarisation_at_fermi_level_percent": -44, "with_spin_orbit": {"sizes_of_spin_moments_μB": {"V": 1.71, "Fe": {"from": 2.56, "to": 2.85}}, "net_spin_moment_μB_per_formula_unit": 12.88}, "without_it_on_the_same_k_points": {"sizes_of_spin_moments_μB": {"V": 1.71, "Fe": {"from": 2.56, "to": 2.85}}, "net_spin_moment_μB_per_formula_unit": 12.89}, "list_of_orders": [{"order": "the ground state's order (spins opposed in all of the Fe3–V pairs at 2.51 Å, none of the Fe2–Fe3 pairs at 2.51 Å, none of the Fe1–Fe3 pairs at 2.62 Å and all of the Fe1–V pairs at 2.95 Å)", "energy_meV_per_magnetic_atom": 0}, {"order": "spins opposed in half of the Fe3–V pairs at 2.51 Å, half of the Fe2–Fe3 pairs at 2.51 Å, none of the Fe1–Fe3 pairs at 2.62 Å and half of the Fe1–V pairs at 2.95 Å (0.5 μB on V)", "energy_meV_per_magnetic_atom": 141}, {"order": "spins opposed in all of the Fe3–V pairs at 2.51 Å, all of the Fe2–Fe3 pairs at 2.51 Å, none of the Fe1–Fe3 pairs at 2.62 Å and all of the Fe1–V pairs at 2.95 Å", "energy_meV_per_magnetic_atom": 188}]}, "ground_state": {"method": "r²SCAN", "program": "dft", "energy_above_hull_meV_per_atom": 86}, "notes_on_the_results": {"notes": ["By their coarse meshes of k-points, the list's energies can be several meV off.", "The polarisation is averaged over about 0.1 eV, and is negative since it favours the minority spin.", "Spins are opposed in all of the Fe3–V pairs at 2.51 Å and in none of the Fe1–Fe3 pairs at 2.62 Å.", "This is the lowest state found from 35 collinear starts. The list's distances and energies, per V or Fe atom, are from rougher runs with fewer k-points, on the structure relaxed from parallel spins. Some spins of a parallel start turned over by themselves, so there is no relaxed parallel state to compare with. The list leaves out further states, from +217 up."]}}